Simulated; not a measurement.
{"formula": "Zr6Pd5Zn", "space_group": "P-1", "property": "electric field gradients and quadrupole couplings", "method": {"name": "r²SCAN", "program": "our DFT code", "known_error": "In our tests on 74 crystals, none a known magnet or with a U, 83 quadrupole couplings lay typically 10% from the measured ones, but small ones can be far off, and in four salts with nearly degenerate d orbitals Fe's Mössbauer splittings were mostly 1.6 to 3 times too large."}, "notes": ["The gradients are for atoms at rest. Vzz is the tensor's principal value of largest size. A coupling is the size of eQVzz/h, for the isotope's tabulated quadrupole moment Q (Stone, IAEA, INDC(NDS)-0833, 2021). A site's number counts its element's sites in the structure's order.", "The gradients are those of the magnetic state, whose order, uneven filling of the orbitals or slight distortion can give a site a gradient or an asymmetry that the structure's symmetry forbids. Where it makes a site's atoms differ, the largest is given. An NQR line leaves out the hyperfine field of that order, which would split it.", "The remaining notes are on the crystal's structure and ground state.", "r²SCAN can give a metal moments that are too large, or that the real one lacks, and can choose the wrong order."], "caution": "Some of these results are doubtful; see the notes after them.", "structure": {"cell": {"a": 4.813, "b": 6.898, "c": 7.886, "alpha": 115.45, "beta": 106.39, "gamma": 90.71}, "sites": [["Zr", "2i", 0.1919, 0.4352, 0.3588], ["Zr", "2i", 0.2065, 0.923, 0.3255], ["Zr", "2i", 0.4899, 0.7309, 0.9577], ["Pd", "1a", 0, 0, 0], ["Pd", "2i", 0.2715, 0.871, 0.6713], ["Pd", "2i", 0.2778, 0.3034, 0.6889], ["Zn", "1c", 0, 0.5, 0]], "relaxed_in": "r²SCAN", "starting_structure": "a calculated one from the Alexandria database"}, "values": {"sites": {"Zr1": {"Vzz_1e21_V_per_m2": 3.14, "asymmetry": 0.99, "isotope": "91Zr", "quadrupole_coupling_size_MHz": 13.4, "highest_NQR_line_MHz": 3.54}, "Zr2": {"Vzz_1e21_V_per_m2": -3.51, "asymmetry": 0.74, "isotope": "91Zr", "quadrupole_coupling_size_MHz": 14.9, "highest_NQR_line_MHz": 4.12}, "Zr3": {"Vzz_1e21_V_per_m2": 3.08, "asymmetry": 0.65, "isotope": "91Zr", "quadrupole_coupling_size_MHz": 13.1, "highest_NQR_line_MHz": 3.68}, "Pd1": {"Vzz_1e21_V_per_m2": 9.04, "asymmetry": 0.75, "isotope": "105Pd", "quadrupole_coupling_size_MHz": 144, "highest_NQR_line_MHz": 39.8}, "Pd2": {"Vzz_1e21_V_per_m2": -4.03, "asymmetry": 0.84, "isotope": "105Pd", "quadrupole_coupling_size_MHz": 64.4, "highest_NQR_line_MHz": 17.5}, "Pd3": {"Vzz_1e21_V_per_m2": -3.96, "asymmetry": 0.95, "isotope": "105Pd", "quadrupole_coupling_size_MHz": 63.2, "highest_NQR_line_MHz": 16.8}, "Zn": {"Vzz_1e21_V_per_m2": -2.87, "asymmetry": 0.59, "Vzz_axis": "at 60° to its shortest bond (to Zr)", "isotope": "67Zn", "quadrupole_coupling_size_MHz": 8.48, "highest_NQR_line_MHz": 2.4}}}, "ground_state": {"method": "r²SCAN", "program": "our DFT code", "energy_above_hull_meV_per_atom": 61, "magnetic_order": "antiferromagnetic"}, "notes_on_the_results": {"notes": ["The gradient at Pd1, Pd2 and Pd3 is what is left of large parts that cancel. In our repeats of gradients over 0.3 × 10²¹ V/m² that passed our other checks, our DFT code's and VASP's sizes differed by over a quarter at 3 of 36 sites of Pd and 12 of 55 of Pt.", "At Zr1, Zr2, Zr3, Pd1, Pd2 and Pd3, a coarser mesh of k-points may change the gradient by up to a quarter, or by 0.04 × 10²¹ V/m² where it is small.", "Where the asymmetry is near 1, Vzz's sign and axis say little."]}, "run_times": {"this_property": ["Our DFT code, r²SCAN single point with electric field gradients, 2 runs (24 atoms, spin-polarised): 5.8 min (245 k-points) and 26 min (432 k-points) on 16 vCPUs (Intel Xeon)."]}}